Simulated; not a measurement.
{"formula": "BaZrS3", "space_group": "Pnma", "property": "large polarons", "method": {"name": "r²SCAN+rVV10, by Fröhlich's model and Feynman's solution of it, from the band masses, the Born charges and the vibrations at Γ, with the response to a field in r²SCAN", "program": "dft", "known_error": "In our tests on six simple semiconductors and halides, the electrons' coupling lay within 20% of the value that follows from measurements in five (listed by Devreese, arXiv:cond-mat/0004497) and was half of it in CuCl (whose measured phonon we took from memory), and holes, edges of d or f bands and compounds of Pb, Bi or Po weren't tested."}, "notes": ["Masses are in electron masses, at the polar phonons' energy from each band edge, and α is the Fröhlich coupling. The model leaves out short-range forces, which can trap a carrier whatever its α.", "Here k is in the reciprocal vectors of the cell that is given.", "The remaining notes are on the crystal's structure and ground state.", "The gap in r²SCAN+rVV10 is typically 20 to 30% too narrow, by our tests."], "caution": "Some of these results are doubtful; see the notes after them.", "values": {"electron_frohlich_coupling": 1.21, "electron_polaron_binding_meV": 47, "electron_polaron_mass_m_e": 0.46, "hole_frohlich_coupling": null, "hole_polaron_binding_meV": null, "hole_polaron_mass_m_e": null, "mean_longitudinal_polar_phonon_meV": 38}, "structure": {"cell": {"a": 7.098, "b": 9.993, "c": 7.011}, "sites": [["Ba", "4c", 0.0467, 0.25, 0.4902], ["Zr", "4a", 0, 0, 0], ["S", "4c", 0.4951, 0.25, 0.5633], ["S", "8d", 0.2105, 0.533, 0.7105]], "relaxed_in": "r²SCAN+rVV10", "starting_structure": "a calculated one from the Materials Project"}, "ground_state": {"method": "r²SCAN+rVV10", "program": "dft", "energy_above_hull_meV_per_atom": 0, "magnetic_order": "none"}, "notes_on_the_results": {"notes": ["ε∞ is 8.26 and ε₀ is 61.5, and 1/ε∞ − 1/ε₀, as a mean over directions, is 0.105. The longitudinal polar modes that screen most lie between 26 and 49 meV.", "Electrons, at Γ: the conductivity mass is 0.37, and α uses ⟨√m⟩² = 0.36. Summed over the polar modes, α is 1.21, and with a mean phonon of 38 meV the length √(ħ/2mω) is 16.7 Å. The polaron is bound by 46.9 meV, and its mass is 0.46. Another valley at the zone-boundary point k = (0.5, 0, 0.5), 0.12 eV further from the gap, is left out.", "Holes, at Γ: the conductivity mass is 1.1, and α uses ⟨√m⟩² = 0.77, over 2 bands. Summed over the polar modes, α is 1.77, and with a mean phonon of 38 meV the length √(ħ/2mω) is 11.4 Å. The polaron is bound by 68.9 meV, and its mass is 1.6. With the band's anisotropy, the coupling adds to the polaron's mass, to first order, as α = 2.05 would in a round band. The bands' mixing, which is left out, would make the polaron heavier. By direction and band, the masses run from about 0.29 to 2.4 or more, so one mass stands for them only roughly. The band is no ellipsoid, and by a rough estimate its warping could change the polaron's mass by a tenth to a fifth. None of these numbers for the holes counts as a value, since in r²SCAN+rVV10 another valley at the zone-boundary point k = (0.5, 0, 0.5), or a flat stretch of the band, lies within 0.05 eV of their edge, and the model leaves that out.", "Each band within 0.12 eV of an edge is calculated out to 0.4 Å⁻¹ from it, and interpolated smoothly between the calculated directions. The conductivity mass is from the carriers' mean squared speed in those bands, by Boltzmann's weights. Their kT is set to two fifths of the phonons' energy, so that a parabolic band's current would be carried at that energy.", "For the coupling and the range of masses, a band is taken as a parabola in each direction, which understates α and the polaron's mass where it flattens further out. Where it doesn't reach the phonons' energy, the parabola is fitted where it comes nearest to that, and is rough. In the coupling, a split-off band counts by its Boltzmann factor at 300 K, or is left out if it's over 0.04 eV away and flat in some direction. A polaron's mass is the conductivity mass times the factor that Feynman's whole solution gives for the ellipsoid that best fits its band.", "With so narrow a calculated gap, ε∞ and a light band's mass can be far off, and the polarons' values with them."]}, "run_times": {"this_property": ["r²SCAN+rVV10 finite-difference Γ-point phonons with their ground state (20 atoms, 72 k-points): 3.2 min on 16 vCPUs (AMD EPYC).", "r²SCAN DFPT permittivity and Born charges with their ground state (20 atoms, 72 k-points, further k-points of its own for the field's response): 1.7 min on 16 vCPUs (AMD EPYC).", "r²SCAN+rVV10 single point with band energies, 2 runs (20 atoms, 24 k-points): 10 s (bands at 11 k-points) and 14 s (bands at 56 k-points) on 16 vCPUs (AMD EPYC).", "r²SCAN+rVV10 single point with band energies, 4 runs (20 atoms, 24 k-points): from 12 s (bands at 2 k-points) to 15 s (bands at 7 k-points) on 4 vCPUs (AMD EPYC), summing to 56 s.", "Together these used 88 vCPU-minutes."]}}